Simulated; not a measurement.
{"formula": "La3As2O7Br", "space_group": "P4_2/mnm", "property": "elastic stiffness", "method": {"name": "r²SCAN, from the stresses under small strains with the atoms relaxed, at 0 K", "program": "dft", "known_error": "In our tests of r²SCAN on semiconductors and insulators without moments, the bulk modulus was typically 6% from the measured one (167 crystals), and the shear modulus 4%, mostly too high (57)."}, "notes": ["The remaining notes are on the crystal's structure and ground state.", "The gap in r²SCAN is typically 20 to 30% too narrow, by our tests."], "caution": "Some of these results are doubtful; see the notes after them.", "structure": {"cell": {"a": 13.087, "c": 5.601}, "sites": [["La", "4f", 0.239, 0.239, 0], ["La", "8i", 0.0459, 0.6375, 0], ["As", "8i", 0.2867, 0.5288, 0], ["O", "4d", 0, 0.5, 0.25], ["O", "8i", 0.207, 0.4205, 0], ["O", "16k", 0.0931, 0.2806, 0.2645], ["Br", "4g", 0.1467, 0.8533, 0]], "relaxed_in": "r²SCAN", "starting_structure": "a calculated one from the Materials Project"}, "values": {"bulk_modulus_GPa": null, "shear_modulus_GPa": null, "young_modulus_GPa": null, "poisson_ratio": null, "elastically_stable": null, "elastic_constants_GPa": null, "density_g_per_cm3": 5.25}, "ground_state": {"method": "r²SCAN", "program": "dft", "energy_above_hull_meV_per_atom": 0, "magnetic_order": "none"}, "notes_on_the_results": {"notes": ["Two cells with opposite strains lie on average 0.05 meV per atom lower than they would if their stress were linear in the strain, so the stresses give no reliable elastic constants. That happens where the structure is a shallow saddle at 0 K, so that a small strain of either sign tips its atoms off their places.", "A linear fit to the stresses all the same gives, in GPa, C₁₁ = 86.4, C₁₂ = 45.7, C₁₃ = 45.4, C₃₃ = 126, C₄₄ = 16.5, C₆₆ = 34.2 (atoms relaxed under strains of about 1%, x along a and y in the plane of a and b). Hill's mean of those gives a bulk modulus of 62.7 GPa and a shear modulus of 23.0 GPa. These numbers may be far off, and don't count as results."]}, "run_times": {"this_property": ["r²SCAN relaxation in a fixed cell for the elastic constants, 5 runs (52 atoms, 24 k-points): from 50 s (4 steps) to 2.1 min (6 steps) on 16 vCPUs (Intel Xeon), summing to 6.4 min."]}}